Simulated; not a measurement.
{"formula": "EuF2", "space_group": "Fm-3m", "property": "the elastic constants, and the bulk, shear and Young's moduli", "method": {"name": "small strains, starting from the crystal as relaxed in vdW-DF2", "program": "VASP 6.6.1", "run_in": "vdW-DF2", "as_run": ["VASP strained the relaxed crystal, in vdW-DF2."], "in_general": "The cell is strained slightly along each independent direction, its atoms are relaxed, and the elastic constants are read from the stresses, in the ground state's own method and magnetic order. The moduli are Hill's means for a dense polycrystal at 0 K. They say how a perfect crystal gives at first, and nothing of when it yields or breaks. Our DFT code, VASP or ABINIT gives the forces and stresses, and our own scripts fit the constants to them. Outside our DFT code they also relax the atoms, and they correct VASP's stress for its cutoff.", "caveats": ["The ground state's runs didn't search the filling of the open d or f shell, so a state of lower energy, perhaps with a gap, may have been missed."]}, "notes": ["VASP strained the relaxed crystal, in vdW-DF2."], "structure": {"cell": {"a": 5.949}, "sites": [["Eu", "4a", 0, 0, 0], ["F", "8c", 0.25, 0.25, 0.25]], "relaxed_in": "vdW-DF2", "starting_structure": "a measured one from the Crystallography Open Database"}, "values": {"bulk_modulus_in_GPa": 67, "shear_modulus_in_GPa": 28, "Young's_modulus_in_GPa": 74}, "notes_on_the_results": {"notes": ["Elastic constants in GPa (atoms relaxed under strains of about 2%): C₁₁ = 108, C₁₂ = 46.6, C₄₄ = 26.8.", "A polycrystal, by Hill's mean: bulk modulus 67.0 GPa, shear modulus 28.3 GPa, Young's modulus 74.4 GPa, Poisson's ratio 0.31."]}, "run_times": {"this_calculation": ["The learned potential PET-OMat, finite-difference Hessian to precondition DFT's relaxation, 3 runs (3 atoms): 1 to 8 s each on 4 vCPUs (Intel Xeon), summing to 17 s.", "VASP, vdW-DF2 relaxation in a fixed cell for the elastic constants, 3 runs (3 atoms, 18×18×18 k-mesh, spin-polarised): from 2.3 min (1 step) to 17 min (3 steps) on 16 vCPUs, summing to 34 min.", "Together these used 9.2 vCPU-hours."]}}